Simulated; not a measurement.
{"formula": "La2MgNiO6", "space_group": "R-3", "property": "point defect", "of": {"defect": "La vacancy"}, "method": {"name": "r²SCAN supercell at one k-point, searched from several starting structures in PBEsol, corrected for its size, and set against HSE06's band edges", "program": "VASP 6.6.1, with our DFT code for the band edges and the permittivity, and pydefect 0.10.1 for the correction"}, "notes": ["Charges from +1 to −3 were calculated, in a supercell of 80 atoms whose images lie 10.8 Å apart. There, at one mean-value k-point, away from Γ, VASP relaxed 41 defect structures with PBEsol, and then, with r²SCAN, the best at each charge that the defect held. A relaxation stops, often at its first step in the second functional, once it is predicted to gain under 4 meV more in the first or 8 meV in the second, and that gain is counted. One that runs out of steps may have up to 50 meV left. The size correction (after Kumagai and Oba) uses a static permittivity of 22 to 27 by axis.", "At a charge of −1 or above, the vacancy's holes can bond the anions around it in many ways. So further starting structures brought those anions together, or moved one towards the empty site. The most promising new structures, if any, were also relaxed in r²SCAN, and count where it finds them clearly lower. A still lower one isn't ruled out. This method has missed carriers that trap themselves on low-spin Co in its oxides, so it may miss one on Ni here, and a level near a band edge may in truth be deeper.", "O₂ is taken as no richer than at 1000 K and 1 bar, and all else is at 0 K.", "The remaining notes are on the crystal's structure and ground state.", "The gap in r²SCAN is typically 20 to 30% too narrow, by our tests."], "caution": "Some of these results are doubtful; see the notes after them.", "values": {"host_band_gap_eV": 2.67, "stable_charges": [-1, -2, -3], "further_charges_may_be_stable": true, "transition_levels": [{"charges": "-1/-2", "above_valence_band_eV": null, "below_conduction_band_eV": null}, {"charges": "-2/-3", "above_valence_band_eV": 1.03, "below_conduction_band_eV": 1.65}], "formation_energy_with_fermi_level_at_valence_band_top_eV": {"-1": null, "-2": 7.94, "-3": 8.97}, "formation_energy_with_fermi_level_in_mid_gap_eV": 4.95, "growth_for_these_energies": {"favours_the_defect": "most", "chemical_potentials_from_elements_at_0_K_eV": {"La": -7.67}, "in_equilibrium_with": ["O₂ gas at 1000 K and 1 bar", "solid MgO from the Materials Project", "solid LaNiO₃ from the Materials Project"]}, "opposite_growth": {"chemical_potentials_from_elements_at_0_K_eV": {"La": -7.22}, "in_equilibrium_with": ["solid MgO from the Materials Project", "solid LaNiO₃ from the Materials Project", "solid La₂O₃ from the Materials Project"], "adds_to_formation_energy_eV": 0.45}, "unpaired_electrons": {"-1": 2, "-2": 1, "-3": 0}}, "structure": {"cell": {"a": 5.474, "c": 13.174}, "sites": [["La", "6c", 0, 0, 0.2508], ["Mg", "3a", 0, 0, 0], ["Ni", "3b", 0, 0, 0.5], ["O", "18f", 0.0152, 0.4572, 0.2475]], "relaxed_in": "r²SCAN", "starting_structure": "a calculated one from the Materials Project"}, "ground_state": {"method": "r²SCAN", "program": "our DFT code", "energy_above_hull_meV_per_atom": 0, "magnetic_order": "none"}, "notes_on_the_results": {"notes": ["Aligned by the mean electrostatic potential, HSE06's valence-band top lies 0.65 eV below r²SCAN's, and its conduction-band bottom 0.47 eV above r²SCAN's, whose gap is 1.55 eV with the supercell's settings. Unless it is said below, a deep level stays put while those edges move, so its depth changes by that edge's shift.", "It isn't clear whether one of its orbitals shifts with a band edge from r²SCAN to HSE06, which leaves its donor level, its acceptor level and its level (−1/−2) unsettled.", "At a charge of −3, its 9 nearest O (at first 2.46 to 2.74 Å away) move about 0.15 Å outwards. At a charge of −2, with one unpaired electron and 46% of the atoms' spin on four O, its 9 nearest O (at first 2.46 to 2.74 Å away) move about 0.15 Å outwards. At a charge of −1, with two unpaired electrons and 49% of the atoms' spin on three O, its 9 nearest O (at first 2.46 to 2.74 Å away) move about 0.15 Å outwards. At a charge of +1, with two unpaired electrons and 55% of the atoms' spin on two O, its 9 nearest O (at first 2.46 to 2.74 Å away) move by up to 0.2 Å outwards and 0.6 Å inwards, and two O have formed a bond of 1.44 Å.", "The following capture's numbers are only for information, and aren't settled, since its level may in truth be shallow. At a charge of −2 the defect can capture an electron from the conduction-band bottom, which frees 1.65 eV. The atoms then move, by 1.1 amu^½ Å in mass-weighted distance, and give 0.33 eV to phonons, so the emission peaks at 1.31 eV. Of that relaxation, 0.25 eV is the correction for the cell's size, mostly for the ions' polarisation beyond it. The motion and its forces are only those within the cell. By the forces that set off that motion, the phonons' mean energy is 47 meV, and so the Huang–Rhys factor is 7.2. That makes the band 0.29 eV wide at half its height in the cold, and 0.35 eV at 300 K. The two states' parabolas cross 1.3 eV up, which is the classical barrier to capture without light. Any error in HSE06's gap passes into these energies.", "The energy at a charge of +1 turns on whether one of its orbitals shifts with a band edge from r²SCAN to HSE06, so neither that nor its levels are settled. With the Fermi level at the valence-band top, Mg on La's site and a distant vacancy of Mg together cost 0.7 eV less, so there this vacancy may turn into such a pair. Whether a charge more positive than −1 is stable isn't known, since that turns on an energy that this method can't give.", "These numbers aren't settled, and are only for information. With the Fermi level at the valence-band top, the formation energy came out at 5.87 eV at a charge of +1, 6.56 eV at 0 and 7.00 eV at −1. Counted from the valence-band top, the runs put the level (+1/−1) at 0.57 eV and the level (−1/−2) at 0.94 eV.", "The size correction reaches 2.0 eV, so the energy at a charge of −3 is less sure. The depth of the level (−2/−3) is nearly all the valence-band top's move to HSE06's and the size correction, so it may in truth be shallow. Each charge's spin was chosen at a k-point that splits degenerate levels, and in PBEsol unless another came close there, so a higher one may be the true one. The host's Ni may turn high-spin beside a defect, which wasn't sought, so lower states may have been missed. In such a compound of Ni, HSE06's gap may be too wide as well as too narrow, and the levels' depths err with it. The edges' error also passes into the formation energies of charged states, and of those with a shallow or localised carrier."], "on_the_method": {"known_error": "This sort of defect wasn't checked systematically, but donors' levels deeper than 0.1 eV were 0.4 eV from measured ones on average, and anion vacancies' 0.6 eV; formation energies were 0.5 eV off for Schottky and Frenkel pairs, nearly all in halides, and a like calculation of neutral oxygen vacancies was 0.8 eV off."}}, "run_times": {"this_property": ["Our DFT code, r²SCAN single point (10 atoms, 98 k-points): 15 s on 4 vCPUs (Intel Xeon).", "Our DFT code, HSE06 single point with band energies (10 atoms, 98 k-points, bands at 1 k-point): 42 s on 16 vCPUs (Intel Xeon).", "Our DFT code, r²SCAN single point with band energies (10 atoms, 162 k-points, bands at 4 k-points): 8 s on 4 vCPUs (Intel Xeon).", "Our DFT code, r²SCAN DFPT Γ-point phonons, permittivity and Born charges with their ground state (10 atoms, 5×5×5 k-mesh, further k-points of its own for the field's response): 14 s on 16 vCPUs (AMD EPYC).", "pydefect, finite-size charge corrections, 55 runs: 1 to 5 s each on 4 vCPUs, summing to 2.5 min.", "Its runs, timed or not, include those on the perfect crystal, and any on an element, but not those behind its hull of competing phases."]}}